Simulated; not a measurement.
{"formula": "MnPd4Al3", "space_group": "R-3m", "property": "relaxed structure and formation energy", "method": {"name": "r²SCAN", "program": "dft", "known_error": "On magnetic metals in our tests, it missed measured formation enthalpies by 0.08 eV per atom and volumes by 2% on average. Its competing phases and elements may have used one too. Put on one zero, their energies agreed within 0.13 meV per atom in nine of ten, but about one magnetic run in fifty ended in another state."}, "notes": ["A learned potential took the relaxation's first steps, and DFT finished it. No distortion of lower symmetry was looked for, except any that an order of spins or orbitals brings, so the crystal may be unstable against one.", "The hull is built from a list of measured and predicted phases of these elements, in the same method. Most of those were relaxed by a learned potential and then loosely by DFT, which in a few left the potential's cell as it was.", "In our tests the cohesive energies of 22 transition metals missed by 0.4 eV per atom on average, and a compound carries its elements' errors in proportion.", "The states at the Fermi level are averaged over about 0.1 eV.", "A label such as Pd1 counts that element's sites, in the structure's order.", "The formation energy is relative to antiferromagnetic δ-Mn (lower in r²SCAN than its usual form), fcc Pd (ferromagnetic in r²SCAN, unlike the real metal; the moments lower that metal by about 10 meV per Pd atom) and fcc Al.", "Our list of phases has no other structure of this formula, so none was compared.", "r²SCAN can give a metal moments that are too large, or that the real one lacks, and can choose the wrong order."], "structure": {"cell": {"a": 4.334, "c": 21.242}, "sites": [["Mn", "3a", 0, 0, 0], ["Pd", "6c", 0, 0, 0.1278], ["Pd", "6c", 0, 0, 0.3782], ["Al", "3b", 0, 0, 0.5], ["Al", "6c", 0, 0, 0.2516]], "relaxed_in": "r²SCAN", "before_relaxation": {"source": "a calculated one from the Alexandria database", "space_group": "R-3m", "cell": {"a": 4.362, "c": 21.364}, "sites": [["Mn", "3a", 0, 0, 0], ["Pd", "6c", 0, 0, 0.128], ["Pd", "6c", 0, 0, 0.3787], ["Al", "3b", 0, 0, 0.5], ["Al", "6c", 0, 0, 0.253]]}}, "values": {"formation_energy_eV_per_atom": -0.811, "energy_above_hull_meV_per_atom": 19, "cohesive_energy_eV_per_atom": 4.61, "band_gap_eV": 0.0, "states_at_fermi_level_per_eV_per_atom": 0.32, "unenhanced_sommerfeld_coefficient_mJ_per_K2_per_mol_of_atoms": 0.76, "density_g_per_cm3": 8.1, "volume_Å3_per_atom": 14.39, "magnetic_order": "ferromagnetic", "kind_of_order_is_decided_in_this_method": true, "net_moment_μB_per_formula_unit": 4.41, "dimensions_of_bonding": 3, "is_polar": false, "nearest_neighbours_Å": {"Pd–Al": 2.59, "Mn–Pd": 2.68}, "neighbours": {"Mn": "8 Pd (6 at 2.68 and 2 at 2.71 Å) and 6 Al at 3.04 Å", "Pd1": "7 Al (4 at 2.63 and 3 at 2.69 Å), 1 Mn at 2.71 Å and 6 Pd (3 at 3.00 and 3 at 3.06 Å)", "Pd2": "5 Al (1 at 2.59, 3 at 2.62 and 1 at 2.69 Å), 3 Mn at 2.68 Å and 6 Pd (3 at 3.06 and 3 at 3.14 Å)", "Al1": "8 Pd (2 at 2.59 and 6 at 2.63 Å) and 6 Al at 3.09 Å", "Al2": "8 Pd (3 at 2.62, 1 at 2.63 and 4 at 2.69 Å), 3 Mn at 3.04 Å and 3 Al at 3.09 Å"}, "lowest_mixture_of_other_formulas": [{"formula": "PdAl", "space_group": "P2_13", "share_of_atoms": 0.75, "formation_energy_eV_per_atom": -0.926, "structure_is_from": "the Materials Project"}, {"formula": "MnPd", "space_group": "P4/mmm", "share_of_atoms": 0.25, "formation_energy_eV_per_atom": -0.544, "structure_is_from": "the Materials Project"}], "energy_above_that_mixture_meV_per_atom": 19}, "notes_on_the_results": {"notes": ["The relaxed crystal is itself among the listed phases, one from Alexandria."]}, "run_times": {"relaxation_and_ground_state": ["The learned potential PET-OMat, first guess at the structure, which DFT may not use (8 atoms): 6 s on 4 vCPUs (AMD EPYC).", "r²SCAN single point, 7 runs (spin-polarised): from 4 s (8 atoms, 108 k-points) to 60 s (16 atoms, 432 k-points) on 4 vCPUs, summing to 3.0 min.", "r²SCAN single point (16 atoms, 250 k-points, spin-polarised, light settings): 15 s on 16 vCPUs (Intel Xeon).", "r²SCAN relaxation (8 atoms, 392 k-points, spin-polarised, 7 steps): 24 s on 4 vCPUs (Intel Xeon Platinum 8488C).", "r²SCAN single point (16 atoms, 432 k-points, spin-polarised): 22 s on one H100 GPU.", "r²SCAN single point with band energies (8 atoms, 864 k-points, bands at 213 k-points, spin-polarised): 3 s on one H100 GPU.", "Together these used 18 vCPU-minutes and 25 s of an H100."]}}